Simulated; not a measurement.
{"formula": "Hf6GaP2", "space_group": "P-62m", "property": "relaxed structure and formation energy", "method": {"name": "r²SCAN", "program": "dft", "known_error": "On compounds other than oxides and halides in our tests, it missed measured formation enthalpies by 0.06 eV per atom and volumes by 1.6% on average. Its competing phases and elements may have used any of our builds. Put on one zero, their energies agreed within 0.13 meV per atom in nine of ten, but about one magnetic run in fifty ended in another state."}, "notes": ["A learned potential took the relaxation's first steps, and DFT finished it. No distortion of lower symmetry was looked for, except any that an order of spins or orbitals brings, so the crystal may be unstable against one.", "The values with spin–orbit coupling rest on a further run, with no atom moved. All the others leave it out.", "The hull is built from a list of measured and predicted phases of these elements, in the same method. Most of those were relaxed by a learned potential and then loosely by DFT, which in a few left the potential's cell as it was.", "In our tests the cohesive energies of 22 transition metals missed by 0.4 eV per atom on average, and a compound carries its elements' errors in proportion.", "The states at the Fermi level are averaged over about 0.1 eV.", "A label such as Hf1 counts that element's sites, in the structure's order.", "Our list of phases has no other structure of this formula, so none was compared."], "values": {"formation_energy_eV_per_atom": -0.834, "energy_above_hull_meV_per_atom": 79, "cohesive_energy_eV_per_atom": 6.14, "band_gap_eV": 0.0, "states_at_fermi_level_per_eV_per_atom": 0.22, "unenhanced_sommerfeld_coefficient_mJ_per_K2_per_mol_of_atoms": 0.53, "density_g_per_cm3": 12.02, "volume_Å3_per_atom": 18.46, "magnetic_order": "none", "formation_energy_with_spin_orbit_eV_per_atom": -0.835, "band_gap_with_spin_orbit_eV": 0.0, "states_at_fermi_level_with_spin_orbit_per_eV_per_atom": 0.23, "dimensions_of_bonding": 3, "is_polar": false, "nearest_neighbours_Å": {"Hf–Ga": 2.63, "Hf–P": 2.7}, "neighbours": {"Hf1": "4 P at 2.86 Å, 1 Ga at 2.95 Å and 12 Hf (6 at 3.02 to 3.19 and 6 at 3.74 to 3.76 Å)", "Hf2": "2 Ga at 2.63 Å, 2 P at 2.70 Å and 8 Hf (2 at 3.02, 2 at 3.18 and 4 at 3.19 Å)", "Ga": "9 Hf (6 at 2.63 and 3 at 2.95 Å) [tricapped trigonal prism]", "P": "9 Hf (3 at 2.70 and 6 at 2.86 Å)"}, "shortest_distances_of_other_pairs_Å": {"Ga–Ga": 3.76}, "lowest_mixture_of_other_formulas": [{"formula": "Hf4GaP", "space_group": "I422", "share_of_atoms": 0.667, "formation_energy_eV_per_atom": -0.821, "structure_is_by_analogy": true}, {"formula": "Hf2P", "space_group": "Pnnm", "share_of_atoms": 0.333, "formation_energy_eV_per_atom": -1.096, "structure_is_from": "the Materials Project"}], "energy_above_that_mixture_meV_per_atom": 79}, "structure": {"cell": {"a": 7.147, "c": 3.757}, "sites": [["Hf", "3f", 0.4122, 0, 0], ["Hf", "3g", 0.7428, 0, 0.5], ["Ga", "1a", 0, 0, 0], ["P", "2d", "1/3", "2/3", 0.5]], "relaxed_in": "r²SCAN", "before_relaxation": {"source": "a calculated one from the Alexandria database", "space_group": "P-62m", "cell": {"a": 7.177, "c": 3.766}, "sites": [["Hf", "3f", 0.4125, 0, 0], ["Hf", "3g", 0.7416, 0, 0.5], ["Ga", "1a", 0, 0, 0], ["P", "2d", "1/3", "2/3", 0.5]]}}, "notes_on_the_results": {"notes": ["Through its 4 P, Hf1 shares edges with 8 Hf, and corners with 16 Hf (Hf–P–Hf 70 to 139°). Through its 2 P, Hf2 shares edges with 2 Hf, and corners with 12 Hf (Hf–P–Hf 70 to 139°). That count leaves out Ga.", "The formation energy is relative to hcp Hf, α-Ga and black P (measured enthalpies usually start from red P or else from white P, which lies higher).", "No lower state came from starting with parallel spins."]}, "run_times": {"relaxation_and_ground_state": ["The learned potential PET-MAD, first guess at the structure, which DFT may not use (9 atoms): 10 s on 4 vCPUs (AMD EPYC).", "r²SCAN single point, 5 runs (9 atoms): from 15 s (96 k-points, spin-polarised) to 44 s (250 k-points, spin-polarised, light settings) on 4 vCPUs (Intel Xeon), summing to 2.4 min.", "r²SCAN relaxation (9 atoms, 270 k-points, 6 steps): 34 s on 4 vCPUs (Intel Xeon).", "r²SCAN single point with band energies (9 atoms, 396 k-points, bands at 132 k-points): 32 s on 16 vCPUs (Intel Xeon).", "r²SCAN single point with density of states (9 atoms, 128 k-points, 1,024-point k-mesh for the density of states): 24 s on 4 vCPUs (Intel Xeon).", "r²SCAN+SOC single point with density of states (9 atoms, 128 k-points, 1,024-point k-mesh for the density of states): 34 s on 16 vCPUs (Intel Xeon).", "Together these used 32 vCPU-minutes."]}}